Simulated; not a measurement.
{"formula": "OsBr4", "space_group": "Pbca", "property": "relaxed structure and formation energy", "method": {"name": "r²SCAN+rVV10", "program": "dft", "known_error": "On crystals of molecules or chains in our tests, it missed measured formation enthalpies by 0.07 eV per atom and volumes by 3% on average. Its competing phases and elements may have used any of our builds. Put on one zero, their energies agreed within 0.13 meV per atom in nine of ten, but about one magnetic run in fifty ended in another state."}, "notes": ["The values with spin–orbit coupling rest on a further run, with no atom moved and the spins started along c. All the others leave it out.", "The hull is built from a list of measured and predicted phases of these elements, in the same method. Most of those were relaxed by a learned potential and then loosely by DFT, which in a few left the potential's cell as it was.", "In our tests the cohesive energies of 22 transition metals missed by 0.4 eV per atom on average, and a compound carries its elements' errors in proportion.", "A label such as Br1 counts that element's sites, in the structure's order.", "The formation energy is relative to hcp Os and solid Br₂.", "A real form can lie above another if it is made at high pressure or temperature. DFT can also misrank two forms, as r²SCAN puts rutile above anatase, and hcp Co above bcc.", "Its band edges weren't searched for again with spin–orbit coupling, so its gap with that may be too wide. Its two gaps alone don't show whether spin–orbit coupling has inverted the bands.", "Without a U, the gap in r²SCAN+rVV10 of a compound with moments on an open d shell can be several times too narrow.", "The magnetic orders were compared without spin–orbit coupling, which is strong on Os, and can change which is lowest.", "r²SCAN+rVV10 can choose the wrong magnetic order, or give one to a crystal that really has none."], "caution": "Some of these results are doubtful; see the notes after them.", "values": {"formation_energy_eV_per_atom": -0.186, "energy_above_hull_meV_per_atom": 32, "cohesive_energy_eV_per_atom": 3.09, "band_gap_eV": 0.18, "gap_is_direct": true, "least_direct_gap_eV": 0.18, "density_g_per_cm3": 6.13, "volume_Å3_per_atom": 27.64, "magnetic_order": "antiferromagnetic", "kind_of_order_is_decided_in_this_method": true, "net_moment_μB_per_formula_unit": 0.0, "formation_energy_with_spin_orbit_eV_per_atom": -0.193, "band_gap_with_spin_orbit_eV": 0.17, "dimensions_of_bonding": 1, "is_polar": false, "nearest_neighbours_Å": {"Os–Br": 2.38}, "neighbours": {"Os": "6 Br at 2.38 to 2.58 Å [OsBr₆ octahedron, angles 85 to 94°]", "Br1": "1 Os at 2.38 Å", "Br2": "2 Os at 2.52 and 2.54 Å (95° apart)", "Br3": "2 Os at 2.49 and 2.58 Å (95° apart)", "Br4": "1 Os at 2.43 Å"}, "shortest_distances_of_other_pairs_Å": {"Os–Os": 3.73}, "lowest_mixture_of_other_formulas": [{"formula": "OsBr5", "space_group": "P-1", "share_of_atoms": 0.96, "formation_energy_eV_per_atom": -0.213, "structure_is_from": "OQMD"}, {"formula": "Os", "share_of_atoms": 0.04}], "energy_above_that_mixture_meV_per_atom": 19}, "structure": {"cell": {"a": 6.308, "b": 12.013, "c": 14.589}, "sites": [["Os", "8c", 0.0887, 0.1318, 0.1819], ["Br", "8c", 0.0583, 0.7539, 0.4294], ["Br", "8c", 0.0749, 0.7447, 0.1889], ["Br", "8c", 0.2364, 0.5146, 0.3096], ["Br", "8c", 0.2457, 0.0075, 0.0693]], "relaxed_in": "r²SCAN+rVV10", "before_relaxation": {"source": "a calculated one from the Materials Project", "space_group": "Pbca", "cell": {"a": 6.382, "b": 12.598, "c": 14.899}, "sites": [["Os", "8c", 0.0973, 0.1297, 0.1828], ["Br", "8c", 0.0503, 0.7488, 0.426], ["Br", "8c", 0.071, 0.7378, 0.19], ["Br", "8c", 0.2327, 0.5207, 0.3098], ["Br", "8c", 0.2454, 0.0095, 0.0741]]}}, "notes_on_the_results": {"notes": ["DFT reaches this structure both by itself and after a learned potential has taken the relaxation's first steps. No distortion of lower symmetry was looked for, except any that an order of spins or orbitals brings, so the crystal may be unstable against one.", "Through its 6 Br, Os shares edges with 2 Os.", "The strongest bonds, judged by their lengths, form chains, and the shortest contact between those is Br–Br at 3.63 Å.", "The crystal lies 32 meV per atom above another structure of this formula, one built by analogy with a form of OsCl₄, in space group Cmmm. That structure has a formation energy of −0.218 eV per atom and 28.0 Å³ per atom, and is listed with 5 atoms in its primitive cell. On its own mesh of k-points, that structure's gap is 0.6 eV in r²SCAN+rVV10 (a full calculation may find another magnetic order, and a gap that differs by about 1 eV).", "The relaxed crystal is itself among the listed phases, one from the Materials Project, and the Materials Project or the COD lists a sample in its space group.", "The band gap is direct, at Γ. The conduction bands are as low at the zone-boundary point k = (0, 0.5, 0.5), to within 0.01 eV. Here k is in the reciprocal axes of the conventional cell.", "By the formula's charges, its Os has four 5d electrons, and in an octahedron spin–orbit coupling usually leaves such an ion with no moment (J = 0). So the real crystal may well have no moments on Os, and no order of them. In our tests K₂OsBr₆ and Ba₂YIrO₆ kept their moments even with the coupling, though both are really non-magnetic (Warzanowski et al., doi:10.1103/PhysRevB.108.125120, 2023; and Hammerath et al., arXiv:1707.06027, 2017)."]}, "run_times": {"relaxation_and_ground_state": ["The learned potential PET-MAD, first guess at the structure, which DFT may not use (40 atoms): 13 s on 4 vCPUs (AMD EPYC).", "r²SCAN+rVV10 single point, 35 runs: from 16 s (40 atoms, 36 k-points, light settings) to 2.6 min (80 atoms, 3×3×3 k-mesh, spin-polarised, light settings) on 16 vCPUs, summing to 32 min.", "r²SCAN+rVV10 relaxation, 8 runs (40 atoms, spin-polarised): from 47 s (40 k-points, 2 steps) to 3.2 min (40 k-points, 10 steps) on 16 vCPUs (AMD EPYC), summing to 14 min.", "r²SCAN+rVV10 single point with band energies, 3 runs (40 atoms, spin-polarised): from 45 s (12 k-points, bands at 15 k-points) to 2.0 min (40 k-points, bands at 74 k-points) on 16 vCPUs (AMD EPYC), summing to 4.0 min.", "r²SCAN+rVV10+SOC single point with band energies (40 atoms, 12 k-points, bands at 15 k-points): 2.1 min on 16 vCPUs (AMD EPYC).", "Together these used 14 vCPU-hours."]}}